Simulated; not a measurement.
{"formula": "K2Re3C2N2Se5", "space_group": "P2_1/c", "property": "electric field gradients and quadrupole couplings", "method": {"name": "r²SCAN", "program": "dft", "known_error": "In our tests on 74 crystals, 83 quadrupole couplings of various elements lay typically 10% from the measured ones, and within 25% four times in five, though small ones can be far off."}, "notes": ["The gradients are for atoms at rest. Vzz is the tensor's principal value of largest size. A coupling is the size of eQVzz/h, for the isotope's tabulated quadrupole moment Q (Stone, IAEA, INDC(NDS)-0833, 2021). A site's number counts its element's sites in the structure's order. The gradients are calculated with harder PAW data than usual, which can change the gradients at elements other than Re by about a tenth.", "Spin–orbit coupling is left out, which can move the gradients at and beside Re. In our tests it moved some heavy elements' by next to nothing, and Bi's in Bi₂Se₃ by over half.", "The remaining notes are on the crystal's structure and ground state.", "The gap in r²SCAN is typically 20 to 30% too narrow, by our tests."], "caution": "Some of these results are doubtful; see the notes after them.", "structure": {"cell": {"a": 9.74, "b": 13.286, "c": 12.364, "beta": 122.86}, "sites": [["K", "4e", 0.0976, 0.1668, 0.0039], ["K", "4e", 0.2771, 0.5588, 0.3348], ["Re", "4e", 0.3137, 0.5295, 1.0007], ["Re", "4e", 0.3811, 0.5157, 0.8221], ["Re", "4e", 0.4471, 0.1358, 0.481], ["C", "4e", 0.2504, 0.5405, 0.6244], ["C", "4e", 0.3939, 0.2114, 0.9626], ["N", "4e", 0.1749, 0.5563, 0.5138], ["N", "4e", 0.3678, 0.1252, 0.956], ["Se", "4e", 0.0574, 0.5788, 0.9984], ["Se", "4e", 0.1553, 0.09, 0.3106], ["Se", "4e", 0.2565, 0.6745, 0.8482], ["Se", "4e", 0.3823, 0.1159, 0.6528], ["Se", "4e", 0.4884, 0.6453, 0.191]], "relaxed_in": "r²SCAN", "starting_structure": "a calculated one from the Materials Project"}, "values": {"sites": {"K1": {"Vzz_1e21_V_per_m2": 1.61, "asymmetry": 0.49, "isotope": "39K", "quadrupole_coupling_size_MHz": 2.34, "highest_NQR_line_MHz": 1.22}, "K2": {"Vzz_1e21_V_per_m2": -1.76, "asymmetry": 0.3, "isotope": "39K", "quadrupole_coupling_size_MHz": 2.57, "highest_NQR_line_MHz": 1.3}, "Re1": {"Vzz_1e21_V_per_m2": -14.6, "asymmetry": 0.33, "Vzz_axis": "towards a neighbouring Se", "isotope": "187Re", "quadrupole_coupling_size_MHz": 683, "highest_NQR_line_MHz": 201}, "Re2": {"Vzz_1e21_V_per_m2": -35.7, "asymmetry": 0.03, "Vzz_axis": "towards a neighbouring C", "isotope": "187Re", "quadrupole_coupling_size_MHz": 1674, "highest_NQR_line_MHz": 502}, "Re3": {"Vzz_1e21_V_per_m2": -34.3, "asymmetry": 0.05, "Vzz_axis": "towards a neighbouring C", "isotope": "187Re", "quadrupole_coupling_size_MHz": 1607, "highest_NQR_line_MHz": 482}, "C1": {"Vzz_1e21_V_per_m2": -7.09, "asymmetry": 0.02}, "C2": {"Vzz_1e21_V_per_m2": -7.09, "asymmetry": 0.04}, "N1": {"Vzz_1e21_V_per_m2": -7.79, "asymmetry": 0.04, "isotope": "14N", "quadrupole_coupling_size_MHz": 3.85, "highest_NQR_line_MHz": 2.93}, "N2": {"Vzz_1e21_V_per_m2": -7.76, "asymmetry": 0.06, "isotope": "14N", "quadrupole_coupling_size_MHz": 3.84, "highest_NQR_line_MHz": 2.93}, "Se1": {"Vzz_1e21_V_per_m2": 51.5, "asymmetry": 0.76}, "Se2": {"Vzz_1e21_V_per_m2": -5.34, "asymmetry": 0.52}, "Se3": {"Vzz_1e21_V_per_m2": 3.99, "asymmetry": 0.69}, "Se4": {"Vzz_1e21_V_per_m2": 3.41, "asymmetry": 0.85}, "Se5": {"Vzz_1e21_V_per_m2": -3.85, "asymmetry": 0.81}}}, "ground_state": {"method": "r²SCAN", "program": "dft", "energy_above_hull_meV_per_atom": 4, "magnetic_order": "none"}, "notes_on_the_results": {"notes": ["By Löwdin's projections, Re1's d orbitals hold 5.88 electrons, and dxy + dx²−y² − (dxz + dyz)/2 − dz² is −0.03, with z along the axis of Vzz; Re2's d orbitals hold 5.87 electrons, and dxy + dx²−y² − (dxz + dyz)/2 − dz² is +0.03, with z along the axis of Vzz; Re3's d orbitals hold 5.86 electrons, and dxy + dx²−y² − (dxz + dyz)/2 − dz² is +0.03, with z along the axis of Vzz. These counts move charge from anions to cations, so they compare only between sites with like neighbours, and to about 0.03 electron. A positive imbalance makes Vzz more positive, but uneven p orbitals, which aren't counted, often outweigh it.", "Where the asymmetry is near 1, Vzz's sign and axis say little."]}, "run_times": {"this_property": ["r²SCAN single point with electric field gradients (56 atoms, 36 k-points, 800 eV cutoff): 4.9 min on 16 vCPUs (Intel Xeon).", "r²SCAN single point (56 atoms, 36 k-points): 2.0 min on 16 vCPUs (Intel Xeon).", "Together these used 1.8 vCPU-hours."]}}